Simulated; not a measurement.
{"formula": "Ni5ZnGa4", "space_group": "P4/mmm", "property": "plasma frequency and Fermi velocity", "method": {"name": "r²SCAN", "program": "The DFT code and BoltzTraP2 26.3.1", "known_error": "In our tests on 28 metals, its plasma frequencies missed the measured ones by 13% in the median and were mostly too high, most of all in the magnets Fe and FeSn, at 1.7 and 2.6 times the measured."}, "notes": ["BoltzTraP2 interpolated the bands from 455 irreducible k-points. The sums over the Fermi surface are at 300 K, without spin–orbit coupling. The plasma frequency is Drude's, unscreened. All electrons are taken to have one mean free path λ, which isn't calculated. Correlations that make electrons heavier are left out."], "values": {"plasma_frequency_eV": 6.33, "rms_fermi_velocity_1e5_m_per_s": 6.38, "resistivity_times_mean_free_path_1e-16_ohm_m2": 8.03, "lowest_plasma_frequency_eV": 5.98, "highest_plasma_frequency_eV": 6.5, "resistivity_times_mean_free_path_along_best_axis_1e-16_ohm_m2": 7.51, "resistivity_times_mean_free_path_along_worst_axis_1e-16_ohm_m2": 9.29}, "structure": {"cell": {"a": 2.879, "c": 14.295}, "sites": [["Ni", "1a", 0, 0, 0], ["Ni", "2g", 0, 0, 0.2009], ["Ni", "2g", 0, 0, 0.398], ["Zn", "1d", 0.5, 0.5, 0.5], ["Ga", "2h", 0.5, 0.5, 0.1005], ["Ga", "2h", 0.5, 0.5, 0.302]], "relaxed_in": "r²SCAN", "starting_structure": "a calculated one from the Alexandria database"}, "ground_state": {"method": "r²SCAN", "program": "dft", "energy_above_hull_meV_per_atom": 34, "magnetic_order": "none"}, "notes_on_the_results": {"notes": ["The plasma frequency is 6.50 eV in the ab plane and 5.98 along c, with a root mean square of 6.33. On their own k-mesh, these sums have 0.45 states per eV and atom at the Fermi level.", "The resistivity times λ is 7.51 × 10⁻¹⁶ Ω m² in the ab plane and 9.29 along c, with a harmonic mean of 8.03."]}, "run_times": {"this_property": ["r²SCAN single point with band energies (10 atoms, 392 k-points, bands at 84 k-points): 14 s on 4 vCPUs (AMD EPYC).", "r²SCAN single point with band energies, 4 runs (10 atoms, 392 k-points): from 10 s (bands at 180 k-points) to 14 s (bands at 455 k-points) on 16 vCPUs (AMD EPYC), summing to 49 s.", "BoltzTraP2, band interpolation and Boltzmann transport, 3 runs (10 atoms): from 12 s (6 bands, 84 irreducible k-points) to 13 s (7 bands, 180 irreducible k-points) on 4 vCPUs (AMD EPYC), summing to 37 s.", "Together these used 16 vCPU-minutes."]}}